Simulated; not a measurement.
{"formula": "Sc4Hf3O12", "space_group": "P1", "property": "orbital make-up of the electronic states", "method": {"name": "r²SCAN, with Löwdin's projections of the states", "program": "our DFT code", "known_error": "In our tests on 61 crystals, our DFT code and VASP agreed within 0.05 eV on a centre and 1 point on a share nine times in ten, but another choice of orbitals often changes a share by 10 to 60% of itself, and typically moves a centre by 0.1 eV, or by 0.3 for an early metal's d and 0.7 for a metal's p."}, "notes": ["Our DFT code projects the states on free atoms' orbitals, made orthogonal by Löwdin's method, and our own script averages over energy, so counts and shares are approximate.", "A shell's centre is the mean energy of the middle 80% of its filled states, over all its element's atoms, and its marks are the means around their 10% and 90% points. Its count includes its share of the bonds, so a formally empty shell has one too.", "What a shell has below the lowest energy that is counted, as in the 2s bands of N, O and F, is left out, so its count can be short.", "Energies are from the valence-band top, and states are counted down to −12 eV. A shell may have gaps between its marks, so its centre is a mean and needn't be a level. Weight in a distant band can pull a mark far out, and the centre too.", "The shares of the highest filled and the lowest empty state are means over any states that are degenerate with them. Those within 0.3 eV can differ, since a flatter band nearby can outweigh that state.", "The rest of the states lies in shells that aren't named, such as most elements' outer s, or in no orbital, as between the atoms. Most metals' empty p shells aren't projected on, so their neighbours' counts and shares take in part of that weight.", "The d shell of Sc is wide enough to take in part of the neighbours' states, so its weight in the filled states can be too high.", "These states are calculated without spin–orbit coupling, which would split Hf 5d.", "The remaining notes are on the crystal's structure and ground state.", "The gap in r²SCAN is typically 20 to 30% too narrow, by our tests."], "structure": {"cell": {"a": 6.14, "b": 6.152, "c": 18.028, "alpha": 96.67, "beta": 96.77, "gamma": 99.67}, "sites": [["Sc", "1a", 0, 0, 0], ["Sc", "1a", 0.0018, 0.1083, 0.8238], ["Sc", "1a", 0.1225, 0.7715, 0.4054], ["Sc", "1a", 0.1323, 0.6571, 0.5815], ["Sc", "1a", 0.2297, 0.5852, 0.7626], ["Sc", "1a", 0.3291, 0.3241, 0.3336], ["Sc", "1a", 0.3376, 0.441, 0.1579], ["Sc", "1a", 0.3891, 0.2122, 0.5351], ["Sc", "1a", 0.4623, 0.9886, 0.9164], ["Sc", "1a", 0.5628, 0.9155, 0.0957], ["Sc", "1a", 0.6649, 0.6614, 0.667], ["Sc", "1a", 0.7971, 0.3207, 0.2507], ["Hf", "1a", 0.0661, 0.8849, 0.2012], ["Hf", "1a", 0.2222, 0.5137, 0.9713], ["Hf", "1a", 0.4585, 0.1037, 0.7392], ["Hf", "1a", 0.554, 0.8434, 0.305], ["Hf", "1a", 0.6448, 0.7758, 0.4919], ["Hf", "1a", 0.732, 0.5524, 0.8673], ["Hf", "1a", 0.7916, 0.4361, 0.0742], ["Hf", "1a", 0.8862, 0.1858, 0.6375], ["Hf", "1a", 0.9045, 0.2529, 0.4337], ["O", "1a", 0.0208, 0.4405, 0.3461], ["O", "1a", 0.0328, 0.4625, 0.8435], ["O", "1a", 0.0938, 0.3066, 0.5608], ["O", "1a", 0.1019, 0.3283, 0.0626], ["O", "1a", 0.1657, 0.226, 0.7231], ["O", "1a", 0.1786, 0.2215, 0.2216], ["O", "1a", 0.2181, 0.1906, 0.9305], ["O", "1a", 0.2185, 0.1895, 0.4277], ["O", "1a", 0.2297, 0.8899, 0.3092], ["O", "1a", 0.2518, 0.9126, 0.8088], ["O", "1a", 0.2844, 0.8628, 0.0103], ["O", "1a", 0.3, 0.8625, 0.5132], ["O", "1a", 0.3579, 0.7855, 0.6768], ["O", "1a", 0.3674, 0.7947, 0.1776], ["O", "1a", 0.4354, 0.6511, 0.394], ["O", "1a", 0.4489, 0.6395, 0.9033], ["O", "1a", 0.4989, 0.5567, 0.0587], ["O", "1a", 0.5103, 0.5529, 0.5573], ["O", "1a", 0.5524, 0.521, 0.2638], ["O", "1a", 0.5588, 0.5233, 0.761], ["O", "1a", 0.5611, 0.2237, 0.6429], ["O", "1a", 0.5871, 0.2427, 0.1426], ["O", "1a", 0.6184, 0.2082, 0.8484], ["O", "1a", 0.6216, 0.1972, 0.3472], ["O", "1a", 0.692, 0.1171, 0.0106], ["O", "1a", 0.6905, 0.1232, 0.5095], ["O", "1a", 0.7693, 0.9938, 0.7284], ["O", "1a", 0.7843, 0.9716, 0.2388], ["O", "1a", 0.8253, 0.8953, 0.3968], ["O", "1a", 0.8477, 0.8884, 0.8886], ["O", "1a", 0.8815, 0.8603, 0.5947], ["O", "1a", 0.8907, 0.5499, 0.9754], ["O", "1a", 0.8925, 0.8527, 0.0942], ["O", "1a", 0.8962, 0.5763, 0.4765], ["O", "1a", 0.951, 0.5415, 0.1832], ["O", "1a", 0.9546, 0.5329, 0.676]], "relaxed_in": "r²SCAN", "starting_structure": "a calculated one from the Materials Project"}, "values": {"filled_shells": {"Sc 3d": {"electrons_per_atom": 1.2, "centre_eV": -2.48, "lower_mark_eV": -3.9, "upper_mark_eV": -0.8}, "Hf 5d": {"electrons_per_atom": 1.7, "centre_eV": -3.14, "lower_mark_eV": -4.2, "upper_mark_eV": -1.3}, "O 2p": {"electrons_per_atom": 5.0, "centre_eV": -2.04, "lower_mark_eV": -3.8, "upper_mark_eV": -0.4}}, "shares_within_0.3_eV_of_the_valence_band_top_percent": {"O 2p": 95, "Sc 3d": 2, "Hf 5d": 1, "the rest": 2}, "shares_within_0.3_eV_of_the_conduction_band_bottom_percent": {"Sc 3d": 65, "Hf 5d": 24, "O 2p": 8, "the rest": 3}, "shares_of_the_highest_filled_state_percent": {"O 2p": 95, "Sc 3d": 2, "Hf 5d": 1, "the rest": 2}, "shares_of_the_lowest_empty_state_percent": {"Sc 3d": 60, "Hf 5d": 27, "O 2p": 9, "the rest": 4}}, "ground_state": {"method": "r²SCAN", "program": "our DFT code", "energy_above_hull_meV_per_atom": 15, "magnetic_order": "none"}, "run_times": {"this_property": ["Our DFT code, r²SCAN single point with density of states (57 atoms, 60 k-points, 360-point k-mesh for the density of states): 20 min on 16 vCPUs (AMD EPYC)."]}}